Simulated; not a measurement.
{"formula": "BaSn2O3", "space_group": "C2/c", "property": "point defect", "of": {"defect": "Co on Sn's site"}, "method": {"name": "r²SCAN supercell at one k-point, searched from several starting structures in PBEsol, relaxed in VASP, given its energies by single points in our DFT code, corrected for its size, and set against HSE06's band edges", "program": "VASP 6.6.1 for the supercells' structures, with our DFT code for their energies, our DFT code for the band edges and the permittivity, and pydefect 0.10.1 for the correction", "known_error": "Twenty-nine levels of Ti to Cu, nearly all in tetrahedral semiconductors, were 0.2 eV from measured ones on average, but both in gaps of over 3.5 eV were 0.8 too high; formation energies were 0.5 eV off for Schottky and Frenkel pairs, nearly all in halides, and a like calculation of neutral oxygen vacancies was 0.8 eV off. All those tests but the oxygen vacancies' had VASP's energies for the supercells, and not our DFT code's. The cells weren't relaxed again in our DFT code, which would usually change the energies only slightly. A capture's relaxation and emission peak are more sensitive to that."}, "notes": ["The remaining notes are on the crystal's structure and ground state.", "The gap in r²SCAN is typically 20 to 30% too narrow, by our tests."], "caution": "Some of these results are doubtful; see the notes after them.", "structure": {"cell": {"a": 5.69, "b": 10.822, "c": 8.15, "beta": 90.79}, "sites": [["Ba", "4e", 0, 0.0126, 0.25], ["Sn", "8f", 0.0063, 0.3238, 0.5065], ["O", "4e", 0, 0.6283, 0.25], ["O", "8f", 0.1341, 0.1419, 0.5191]], "relaxed_in": "r²SCAN", "starting_structure": "a calculated one from the Open Quantum Materials Database"}, "values": {"host_band_gap_eV": 1.73, "stable_charges": [0, -1], "further_charges_may_be_stable": true, "transition_levels": [{"charges": "0/-1", "above_valence_band_eV": 1.46, "below_conduction_band_eV": 0.27}], "formation_energy_with_fermi_level_at_valence_band_top_eV": {"+2": 1.96, "0": 1.3, "-1": 2.75}, "formation_energy_with_fermi_level_in_mid_gap_eV": 1.3, "growth_for_these_energies": {"favours_the_defect": "most", "chemical_potentials_from_elements_at_0_K_eV": {"Co": 0.0, "Sn": 0.0}, "in_equilibrium_with": ["the phases into which the crystal would decompose, in its place", "elemental Co", "elemental Sn"]}, "unpaired_electrons": {"0": 3, "-1": 2}, "capture_of_a_carrier": {"charge_before": -1, "captures": "hole", "zero_phonon_line_eV": 1.45, "relaxation_energy_eV": 0.61, "mean_phonon_energy_meV": 49, "huang_rhys_factor": 12.5, "classical_barrier_to_nonradiative_capture_eV": 0.3, "emission_peak_if_radiative_eV": 0.85, "emission_width_at_300_K_eV": 0.47}}, "ground_state": {"method": "r²SCAN", "program": "our DFT code", "energy_above_hull_meV_per_atom": 83, "magnetic_order": "none"}, "notes_on_the_results": {"notes": ["Charges from +3 to −1 were calculated, in a supercell of 48 atoms whose images lie 10.2 Å apart. There, at one mean-value k-point, away from Γ, VASP relaxed 28 defect structures with PBEsol, and then, with r²SCAN, the best at each charge that the defect held. A relaxation stops, often at its first step in the second functional, once it is predicted to gain under 4 meV more in the first or 8 meV in the second, and that gain is counted. One that runs out of steps may have up to 50 meV left. The size correction (after Kumagai and Oba) uses a static permittivity of 11 to 32 by axis. Of two sites it is on the one that is lowest at a charge of +1, by 0.02 eV in PBEsol. Its other charges were started only there, and on another site its levels may differ.", "Aligned by the mean electrostatic potential, HSE06's valence-band top lies 0.21 eV below r²SCAN's, and its conduction-band bottom 0.16 eV above r²SCAN's, whose gap is 1.36 eV with the supercell's settings. These values leave out spin–orbit coupling, which hardly changes the ground state's gap. Unless it is said below, a deep level stays put while those edges move, so its depth changes by that edge's shift.", "The formation energies and levels are from single points in our DFT code with r²SCAN, at the same k-point, on the structures that VASP relaxed: the perfect cell's and the defect's at charges of +2, 0 and −1. The elements' energies are our DFT code's too, as the chemical potentials are. The structures, the spins, the orbitals that decide which states count and the relaxation that follows a capture are VASP's. So are r²SCAN's own gap and band edges above. Any other structure's energy is VASP's, plus the two codes' difference at the nearest of those charges.", "No positive state was found to be stable in the gap (though the crossing (+2/0) lies only 0.33 eV inside the valence band).", "At a charge of 0, with three unpaired electrons and 86% of the atoms' spin on one Co, it has 3 O at 1.77 to 1.92 Å, where Sn had 3 O at 2.05 to 2.10 Å, and lies 0.9 Å off the site. At a charge of −1, with two unpaired electrons and 92% of the atoms' spin on one Co, it has 3 O at 1.84 to 2.09 Å, where Sn had 3 O at 2.05 to 2.10 Å, and lies 0.9 Å off the site.", "These energies put the crystal 83 meV per atom above its competing phases of other formulas, so it is taken as level with them, which narrows the chemical potentials' range or fixes them.", "At a charge of −1 the defect can capture a hole from the valence-band top, which frees 1.45 eV. The atoms then move, by 3.4 amu^½ Å in mass-weighted distance, and give 0.61 eV to phonons, so the emission peaks at 0.85 eV. Of that relaxation, 0.24 eV is the correction for the cell's size, mostly for the ions' polarisation beyond it. The motion and its forces are only those within the cell. By the forces that set off that motion, the phonons' mean energy is 49 meV, and so the Huang–Rhys factor is 12. That makes the band 0.40 eV wide at half its height in the cold, and 0.47 eV at 300 K. The two states' parabolas cross 0.30 eV up, which is the classical barrier to capture without light. Any error in HSE06's gap passes into these energies. Stiff modes rule the phonons' mean energy, so the Huang–Rhys factor is a lower bound. This isn't the light of a transition within Co's own d or f shells, which wasn't calculated. In our tests in GaN, this method's emission peaks were 0.15 to 0.9 eV too low.", "Where Co has a partly filled d or f shell, its levels are less sure, since r²SCAN misplaces such a shell. At a charge of +2 a state with three unpaired electrons lay lowest in PBEsol, but had some of its charge in a band. So the one that was kept, with five unpaired electrons, may be an excited state, and that charge more stable than it seems.", "O₂ is taken as no richer than at 1000 K and 1 bar, and all else is at 0 K. No growth is in equilibrium with so unstable a crystal. Its own atoms' chemical potentials are on average 0.08 eV higher than those that are used, and one element's may be many times that, which would shift the formation energies, but not the levels.", "At a charge of +2, where it isn't stable, the last carriers may be the band's own, which only so small a cell holds near the defect. Only the nearest neighbours are listed, so longer bonds may be left out.", "The remaining notes are on the crystal's structure and ground state.", "The crystal's relaxation began in space group P-1 with 12 atoms in the primitive cell, and ended within 0.03 Å of the higher symmetry of space group C2/c."]}, "run_times": {"this_property": ["Our DFT code, r²SCAN single point (12 atoms, 48 k-points): 12 s on 4 vCPUs (AMD EPYC).", "Our DFT code, r²SCAN single point (12 atoms, 168 k-points): 12 s on 16 vCPUs (AMD EPYC).", "Our DFT code, HSE06 single point with band energies (12 atoms, 75 k-points, bands at 6 k-points): 6.8 min on 16 vCPUs (AMD EPYC).", "Our DFT code, r²SCAN single point with band energies (12 atoms, 80 k-points, bands at 4 k-points): 19 s on 4 vCPUs (AMD EPYC).", "Our DFT code, r²SCAN DFPT Γ-point phonons, permittivity and Born charges with their ground state (12 atoms, 75 k-points, further k-points of its own for the field's response): 69 s on 16 vCPUs (AMD EPYC).", "Our DFT code, r²SCAN DFPT Γ-point phonons with their ground state (12 atoms, 252 k-points): 1.8 min on 16 vCPUs (AMD EPYC).", "pydefect, finite-size charge corrections, 31 runs: 2 to 4 s each on 4 vCPUs, summing to 85 s.", "Our DFT code, r²SCAN single point, 4 runs (48 atoms, 1 k-point): from 15 s to 45 s (spin-polarised, charged cell) on 4 vCPUs (Intel Xeon), summing to 2.3 min.", "Its runs, timed or not, include those on the perfect crystal, and any on an element, but not those behind its hull of competing phases."]}}